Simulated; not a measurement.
{"film": "amorphous Si₄O₅N₂", "guest": "Ir", "charge": "0", "method": "Plane-wave PAW DFT in our DFT code, at Γ, in fixed periodic cells with one added atom of the guest. Many starts were proposed by a learned potential, and r²SCAN found every structure here, with a cutoff of 330 eV, coarse grids and a held total spin. Energies are single points at those structures, with a free spin and the program's search for lower electronic states, in r²SCAN, r²SCAN+rVV10 and PBEsol at 570 eV, and in HSE06 and DD-PBE0 at 510 eV. (The cutoffs are smooth, and the program's warnings quote their upper ends, 10% higher.) Another method may prefer another site, spin or path than r²SCAN's. DD-PBE0 is PBE0 with 1/ε∞ of exact exchange, here 0.39. A full shell with a wide gap was tested for a magnetic state only in r²SCAN. There is no spin–orbit coupling, and no thermal or zero-point term. A cell's highest filled and lowest empty Kohn–Sham levels are given where they lie at the guest, shifted for its images, which can put them outside the gap.", "cells": "The film is modelled by 6 periodic cells, with no surface, which were chosen from 32 for a low energy, a wide gap and few dangling bonds. First learned NEP potentials quenched them from the melt at a median rate of about 4 K/ps and a chosen density, with springs against gas molecules, and the learned PET-MAD-S 1.6 annealed those. r²SCAN, in an earlier build of our DFT code, then aged each by keeping whichever of over 100 local disturbances lowered it, and r²SCAN+rVV10 relaxed it to zero stress. This record uses 2 of them.", "check_against_measurements": "This film and charge haven't been checked. In the method's main check, which it missed, singly charged ions' barriers in SiO₂ and As₂Se₃ were about a quarter too low. Six looser comparisons were from 56% too low to 31% too high, and four disputed or doubtful measurements were missed by factors of 2 to 9.", "known_errors": "Cells' barriers scatter by a median 21% of their mean. A missed chain leaves a barrier too high, and a missed site too low. Searched twice as hard from another seed, 11 barriers under 2.8 eV moved by a mean of 7% (37% at worst). Higher ones are usually too high: 11 moved by a mean of 12% (39% at worst), mostly downwards. The RPA, at r²SCAN's structures, differed from 113 full shells' barriers by a mean of 4%, and VASP's r²SCAN from 14 barriers by 1%. In cells four times as large, 9 barriers at charge +1 moved by a mean of 1.4%, and 3 other saddles weren't found again. Real films have rarer and deeper traps, and other defects, than a few small cells do.", "film_alone": {"atoms_in_a_cell": {"N": 20, "O": 50, "Si": 40}, "density_g_per_cm3": 2.5, "r²SCAN_permittivity_at_Γ_as_a_median_of_three_cells": {"static": 4.71, "optical": 2.55}, "gap_at_Γ_eV": {"r²SCAN": 4.7, "r²SCAN+rVV10": 4.6, "PBEsol": 4.09, "HSE06": 5.65, "DD-PBE0": 7.7}}, "definitions": "A cell's barrier is the highest top on the lowest chain of hops found that takes the guest from its lowest site to a site at least 10 Å away, and counts from the lowest site. The search, in r²SCAN, pulled the guest from the low sites in many directions, ran elastic bands between some of them, converged the saddles that mattered, and relaxed to both sides of each. The other methods were run only at the first site and r²SCAN's one or two highest tops, so they can miss their own highest. It's that atom's own barrier, with no field and no other defect. The charge is the whole cell's, and the barrier has no correction for its images. The film's strain energy is that of its atoms as they stand, with the guest taken away, over the untouched film. Its lasting change compares the last site with the first, each emptied and relaxed. Two of the film's atoms count as bonded up to 0.33 Å over their covalent radii's sum, unless both are Si, Ge, B or P and they share two or more N, O or C neighbours. A bond is listed as broken or made only if their distance also changes by over 0.5 Å, and a metal's contacts with metals, Si or Ge aren't listed.", "this_charge's_mean_energy_over_the_stablest_at_mid-gap_eV": {"r²SCAN": 0.0, "HSE06": 0.0}, "mean_barrier_eV": {"r²SCAN": 3.9, "r²SCAN+rVV10": 3.86, "PBEsol": 3.66, "HSE06": 3.86, "DD-PBE0": 3.93}, "methods_spread_percent_of_r²SCAN's": 7, "methods_agree_on_the_cells'_order": true, "rates": {"about": "log₁₀ of the rate a second of such a move, from each method's mean barrier, with an assumed prefactor of 10¹³ a second, no field, and the film and the charge unchanged. An error of 0.2 eV is 1.5 powers of ten at 400 °C.", "100 °C": {"r²SCAN": -39.7, "r²SCAN+rVV10": -39.1, "PBEsol": -36.4, "HSE06": -39.1, "DD-PBE0": -40.1, "r²SCAN's_slowest_and_fastest_cells": [-44.0, -35.4]}, "400 °C": {"r²SCAN": -16.2, "r²SCAN+rVV10": -15.9, "PBEsol": -14.4, "HSE06": -15.9, "DD-PBE0": -16.4, "r²SCAN's_slowest_and_fastest_cells": [-18.6, -13.8]}}, "by_cell": {"cell 1": {"search": "3 paths that a learned potential proposed, 290 pulls (42 of them drawing together atoms of the film that had lost a bond) and 15 bands met 116 sites and 28 converged saddles, in 10,730 force calls, of which the last 7,247 gained little or nothing.", "barrier_eV": {"r²SCAN": 3.58, "r²SCAN+rVV10": 3.54, "PBEsol": 3.21, "HSE06": 3.6, "DD-PBE0": 3.61}, "r²SCAN": {"lowest_site": {"film's_bonds_changed": {"broken": {"Si–N": 1}}, "neighbours_Å": "N 1.97, Si 2.19, N 2.28", "guest's_Bader_charge_e": -0.29, "cell's_moment_μB": 1.0, "guest's_Hirshfeld_moment_μB": 0.82, "highest_filled_level": {"over_the_film's_valence_edge_eV": 1.66, "share_on_the_guest": 0.62}, "lowest_empty_level": {"over_the_film's_valence_edge_eV": 2.79, "share_on_the_guest": 0.74}, "film's_strain_energy_eV": 3.48, "atoms_within_3.6_Å_of_the_guest_xyz": "N -0.64 0.51 1.79; Si -1.64 -1.44 0.23; N 0.29 -0.42 -2.22; O -2.95 -0.54 0.78; Si -2.37 0.39 2.00; N -1.82 -2.23 -1.29; Si -0.58 -1.99 -2.41; Si -0.45 0.98 -3.09; Si 1.80 -1.42 -2.40; O -1.68 -2.67 1.32; O 3.00 -0.92 -1.43; N -0.94 2.45 -2.27; Si -0.56 0.11 3.46"}, "highest_top": {"distance_from_the_lowest_site_Å": 5.0, "film's_bonds_changed_since_then": {"made": {"Si–N": 1}}, "neighbours_Å": "N 2.03, O 2.12, Si 2.26", "guest's_Bader_charge_e": -0.24, "cell's_moment_μB": 1.0, "guest's_Hirshfeld_moment_μB": 0.86, "highest_filled_level": {"over_the_film's_valence_edge_eV": 1.63, "share_on_the_guest": 0.76}, "lowest_empty_level": {"over_the_film's_valence_edge_eV": 2.81, "share_on_the_guest": 0.78}, "film's_strain_energy_eV": 3.04, "atoms_within_3.6_Å_of_the_guest_xyz": "N -0.82 1.83 -0.32; O 1.40 -1.35 0.84; Si -0.22 1.55 1.63; Si -0.38 1.83 -2.02; Si 1.28 -0.62 2.38; O 0.97 0.93 2.56; O 0.43 -1.17 -2.72; O 1.11 1.31 -2.46; N -1.93 1.26 1.95; Si -2.40 1.90 0.44; N -1.68 0.61 -2.52; O 2.65 -0.81 -1.44; Si 1.73 -0.18 -2.62; Si 2.72 -1.75 -0.14; O 0.01 -1.31 3.03; Si -1.16 -0.96 -3.12"}, "hops": [{"top_eV": 1.23, "neighbours_at_the_top_Å": "N 2.04, N 2.37, N 2.41, Si 2.42, Si 2.54", "next_site_eV": 0.9, "neighbours_there_Å": "N 2.14, N 2.15, Si 2.32, O 2.55", "guest_moves_Å": 1.5, "film's_largest_move_Å": 1.5, "lesser_sites_passed": 1}, {"top_eV": 2.63, "neighbours_at_the_top_Å": "N 2.02", "next_site_eV": 1.91, "neighbours_there_Å": "N 1.97, Si 2.24", "guest_moves_Å": 1.7, "film's_largest_move_Å": 0.7}, {"top_eV": 3.01, "neighbours_at_the_top_Å": "Si 2.30, O 2.32, N 2.47", "next_site_eV": 2.17, "neighbours_there_Å": "N 2.11, O 2.28, Si 2.32, Si 2.49, Si 2.87", "guest_moves_Å": 2.0, "film's_largest_move_Å": 0.6}, {"top_eV": 3.58, "neighbours_at_the_top_Å": "N 2.03, O 2.12, Si 2.26", "next_site_eV": 2.27, "neighbours_there_Å": "N 1.95, O 2.11, Si 2.18, O 2.54", "guest_moves_Å": 3.1, "film's_largest_move_Å": 1.8}, {"top_eV": 2.87, "neighbours_at_the_top_Å": "N 1.89, Si 2.19", "next_site_eV": 2.09, "neighbours_there_Å": "N 1.89, Si 2.23", "guest_moves_Å": 2.5, "film's_largest_move_Å": 1.7, "lesser_sites_passed": 1}, {"top_eV": 2.46, "neighbours_at_the_top_Å": "N 2.02, Si 2.32, N 2.52, Si 2.67", "next_site_eV": 0.0, "neighbours_there_Å": "N 1.97, Si 2.19, N 2.28", "guest_moves_Å": 3.3, "film's_largest_move_Å": 1.5, "lesser_sites_passed": 1}], "film's_bonds_changed_at_the_end": "none", "lasting_change_in_the_film_eV": 0.0}}, "cell 2": {"search": "6 paths that a learned potential proposed, 313 pulls (80 of them drawing together atoms of the film that had lost a bond) and 7 bands met 115 sites and 29 converged saddles, in 11,148 force calls, of which the last 7,213 gained little or nothing.", "barrier_eV": {"r²SCAN": 4.22, "r²SCAN+rVV10": 4.18, "PBEsol": 4.11, "HSE06": 4.12, "DD-PBE0": 4.25}, "r²SCAN": {"lowest_site": {"film's_bonds_changed": {"broken": {"Si–N": 3, "Si–O": 1}, "made": {"Si–N": 1, "Si–O": 1}}, "neighbours_Å": "N 1.91, N 2.07, Si 2.35, Si 2.36", "guest's_Bader_charge_e": -0.35, "cell's_moment_μB": 1.0, "guest's_Hirshfeld_moment_μB": 0.63, "highest_filled_level": {"over_the_film's_valence_edge_eV": 0.84, "share_on_the_guest": 0.43}, "lowest_empty_level": {"over_the_film's_valence_edge_eV": 2.17, "share_on_the_guest": 0.56}, "film's_strain_energy_eV": 4.36, "atoms_within_3.6_Å_of_the_guest_xyz": "N 1.40 -1.30 -0.09; N -1.61 1.30 0.06; Si 1.36 1.35 1.35; Si -1.62 0.79 -1.53; O 0.31 1.61 2.56; Si 2.31 -1.61 -1.53; O 2.51 0.43 2.08; O -2.83 -0.20 -1.97; O 1.42 1.16 -2.96; Si 2.25 -2.57 0.74; O -1.18 1.50 -2.93; Si -2.85 1.77 1.10; N 0.23 3.18 -1.61"}, "highest_top": {"distance_from_the_lowest_site_Å": 6.5, "film's_bonds_changed_since_then": {"broken": {"Si–N": 1, "Si–O": 1}, "made": {"Si–N": 3, "Si–O": 1}}, "neighbours_Å": "O 2.04, O 2.08, Si 2.54, Si 2.92", "guest's_Bader_charge_e": -0.01, "cell's_moment_μB": 1.0, "guest's_Hirshfeld_moment_μB": 0.86, "highest_filled_level": {"over_the_film's_valence_edge_eV": 0.49, "share_on_the_guest": 0.71}, "lowest_empty_level": {"over_the_film's_valence_edge_eV": 1.75, "share_on_the_guest": 0.76}, "film's_strain_energy_eV": 2.21, "atoms_within_3.6_Å_of_the_guest_xyz": "O 1.50 0.35 -1.33; O -0.15 -0.97 1.83; Si -1.54 -1.69 -1.11; Si 2.14 -1.26 -0.96; Si 0.15 -2.49 1.05; O 1.56 -2.29 0.21; N 0.19 2.38 1.61; Si -1.06 2.69 0.45; N -2.81 -0.38 -0.73; O -0.45 -1.75 -2.40; O -2.35 1.77 0.83; Si -3.13 0.34 0.74; Si -1.41 -0.68 2.88; N -1.31 -3.00 0.15; O -0.93 3.03 -1.11; O -2.68 -0.72 1.91; Si 1.75 1.45 -2.60"}, "hops": [{"top_eV": 2.24, "neighbours_at_the_top_Å": "N 2.05, N 2.07, Si 2.30, Si 2.37, O 2.52", "next_site_eV": 0.79, "neighbours_there_Å": "N 2.13, N 2.21, Si 2.24, N 2.36, Si 2.42", "guest_moves_Å": 2.3, "film's_largest_move_Å": 1.6, "lesser_sites_passed": 3}, {"top_eV": 2.74, "neighbours_at_the_top_Å": "N 2.16, N 2.16, Si 2.23, Si 2.45, N 2.45", "next_site_eV": 0.48, "neighbours_there_Å": "N 1.95, O 2.19, Si 2.21", "guest_moves_Å": 2.2, "film's_largest_move_Å": 1.8, "lesser_sites_passed": 2}, {"top_eV": 2.73, "neighbours_at_the_top_Å": "N 1.94, O 2.19, Si 2.33, Si 2.39", "next_site_eV": 0.44, "neighbours_there_Å": "N 1.97, Si 2.22, O 2.31", "guest_moves_Å": 1.0, "film's_largest_move_Å": 1.3}, {"top_eV": 3.89, "neighbours_at_the_top_Å": "O 2.06, N 2.16, Si 2.29, Si 2.42, O 2.60", "next_site_eV": 2.08, "neighbours_there_Å": "N 1.97, Si 2.24, O 2.29", "guest_moves_Å": 4.7, "film's_largest_move_Å": 1.3, "lesser_sites_passed": 7}, {"top_eV": 4.22, "neighbours_at_the_top_Å": "O 2.04, O 2.08, Si 2.54, Si 2.92", "next_site_eV": 2.31, "neighbours_there_Å": "N 1.93, O 2.08, Si 2.20", "guest_moves_Å": 2.4, "film's_largest_move_Å": 0.8, "lesser_sites_passed": 1}, {"top_eV": 4.21, "neighbours_at_the_top_Å": "N 2.09, Si 2.52", "next_site_eV": 3.79, "neighbours_there_Å": "N 2.10, O 2.20, Si 2.48, Si 2.49", "guest_moves_Å": 3.2, "film's_largest_move_Å": 0.6, "lesser_sites_passed": 1}], "film's_bonds_changed_at_the_end": {"broken": {"Si–N": 1, "Si–O": 1}, "made": {"Si–N": 3, "Si–O": 1}}, "lasting_change_in_the_film_eV": -0.2}}}, "run_times": ["further relaxations at one charge, in r²SCAN at the searches' cutoff, in our DFT code (111 atoms): 139 s on one H100.", "a stretch of the search for hops, in r²SCAN at the searches' cutoff, in our DFT code, 4 runs (111 atoms): 812 to 2,120 s each on one H100.", "searches for saddles and their ends with a learned potential, and not DFT, 4 runs (111 atoms): 269 to 394 s each on one shared H100.", "saddles from proposed paths, in r²SCAN at the searches' cutoff, in our DFT code, 2 runs (111 atoms): 135 to 229 s each on one H100.", "bands that could complete a lower chain, in r²SCAN at the searches' cutoff, in our DFT code (111 atoms): 74 s on one H100.", "single points in r²SCAN, with the search for lower states, in our DFT code, 7 runs (110 to 111 atoms): 37 to 473 s each on 8 vCPUs (AMD EPYC 9755).", "single points in r²SCAN, then r²SCAN+rVV10, then PBEsol, with the search for lower states, in our DFT code, 5 runs (111 atoms): 148 to 281 s each on 8 vCPUs (AMD EPYC 9755).", "single points in HSE06, then DD-PBE0, with the search for lower states, in our DFT code, 5 runs (111 atoms): 28 to 52 s each on one H100.", "relaxations of the film with the guest taken out, in r²SCAN at the searches' cutoff, in our DFT code, 2 runs (110 atoms): 142 to 222 s each on 4 vCPUs (AMD EPYC 9755).", "further relaxations at one charge, in r²SCAN, in our DFT code, with no result as it stopped with an error: 10 s on one H100.", "further relaxations at one charge, in r²SCAN at the searches' cutoff, in our DFT code (111 atoms): 1,110 s on 16 vCPUs (Intel Xeon)."]}